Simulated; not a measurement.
{"formula": "Ca5Ni", "space_group": "Pnma", "property": "relaxed structure and formation energy", "method": {"name": "r²SCAN", "program": "dft", "known_error": "On alloys and other crystals with few anions or none in our tests, it missed measured formation enthalpies by 0.05 eV per atom and volumes by 1.5% on average. Its competing phases and elements may have used any of our builds. Put on one zero, their energies agreed within 0.13 meV per atom in nine of ten, but about one magnetic run in fifty ended in another state."}, "notes": ["A learned potential took the relaxation's first steps, and DFT finished it. No distortion of lower symmetry was looked for, except any that an order of spins or orbitals brings, so the crystal may be unstable against one.", "The hull is built from a list of measured and predicted phases of these elements, in the same method. Most of those were relaxed by a learned potential and then loosely by DFT, which in a few left the potential's cell as it was.", "In our tests the cohesive energies of 22 transition metals missed by 0.4 eV per atom on average, and a compound carries its elements' errors in proportion.", "The states at the Fermi level are averaged over about 0.1 eV.", "A label such as Ca1 counts that element's sites, in the structure's order.", "The formation energy is relative to fcc Ca and ferromagnetic fcc Ni.", "Our list of phases has no other structure of this formula, so none was compared."], "values": {"formation_energy_eV_per_atom": -0.012, "energy_above_hull_meV_per_atom": 30, "cohesive_energy_eV_per_atom": 2.52, "band_gap_eV": 0.0, "states_at_fermi_level_per_eV_per_atom": 0.8, "unenhanced_sommerfeld_coefficient_mJ_per_K2_per_mol_of_atoms": 1.88, "density_g_per_cm3": 2.07, "volume_Å3_per_atom": 34.69, "magnetic_order": "none", "dimensions_of_bonding": 3, "is_polar": false, "nearest_neighbours_Å": {"Ca–Ni": 2.83}, "neighbours": {"Ca1": "2 Ni at 2.83 and 2.85 Å (145° apart) and 6 Ca (2 at 3.73, 2 at 3.75 and 2 at 3.80 Å)", "Ca2": "2 Ni at 2.96 and 2.99 Å (105° apart) and 11 Ca at 3.41 to 4.01 Å", "Ca3": "1 Ni at 3.38 Å and 12 Ca at 3.69 to 4.07 Å", "Ni": "8 Ca (6 at 2.83 to 2.99 and 2 at 3.38 Å)"}, "lowest_mixture_of_other_formulas": [{"formula": "Ca", "share_of_atoms": 0.583}, {"formula": "Ca3Ni2", "space_group": "C2/m", "share_of_atoms": 0.417, "formation_energy_eV_per_atom": -0.102, "structure_is_from": "our own calculations"}], "energy_above_that_mixture_meV_per_atom": 30}, "structure": {"cell": {"a": 7.551, "b": 16.345, "c": 6.747}, "sites": [["Ca", "4c", 0.0898, 0.25, 0.1604], ["Ca", "8d", 0.0364, 0.6458, 0.3222], ["Ca", "8d", 0.1911, 0.5606, 0.8454], ["Ni", "4c", 0.2593, 0.25, 0.5381]], "relaxed_in": "r²SCAN", "before_relaxation": {"source": "a calculated one from the Open Quantum Materials Database", "space_group": "Pnma", "cell": {"a": 7.558, "b": 16.065, "c": 6.734}, "sites": [["Ca", "4c", 0.0946, 0.25, 0.1558], ["Ca", "8d", 0.0367, 0.6437, 0.3261], ["Ca", "8d", 0.1893, 0.5609, 0.8486], ["Ni", "4c", 0.2606, 0.25, 0.54]]}}, "notes_on_the_results": {"notes": ["The relaxed crystal is itself among the listed phases, one from OQMD.", "No lower state came from starting with parallel spins. The first, coarse run had moments, which died in the relaxation."]}, "run_times": {"relaxation_and_ground_state": ["The learned potential PET-OMat, first guess at the structure, which DFT may not use (24 atoms): 10 s on 4 vCPUs (AMD EPYC).", "r²SCAN single point (24 atoms, 12 k-points, spin-polarised): 96 s on 4 vCPUs (AMD EPYC).", "r²SCAN single point, 4 runs (24 atoms): from 13 s (48 k-points, light settings) to 39 s (48 k-points, spin-polarised, light settings) on 16 vCPUs (AMD EPYC), summing to 1.9 min.", "r²SCAN relaxation, 2 runs (24 atoms, 60 k-points, spin-polarised): 81 s (4 steps) and 1.7 min (5 steps) on 16 vCPUs (AMD EPYC).", "r²SCAN single point with band energies (24 atoms, 60 k-points, bands at 86 k-points): 53 s on 16 vCPUs (AMD EPYC).", "Together these used 1.7 vCPU-hours."]}}